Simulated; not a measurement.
{"formula": "PrVGe3", "space_group": "P6_3/mmc", "property": "surface energy and work function", "of": {"face": "(1 0 -1 0)", "termination": "Ge, with Pr at 0.33 Å beneath it as cut"}, "method": {"name": "r²SCAN on a slab", "program": "our DFT code", "known_error": "In our r²SCAN tests on four faces of Fe and Ni, work functions were 0.25 to 1.0 eV too low, and Fe's mean surface energy matched measurement; other magnets' are untested."}, "notes": ["The slab was started in the crystal's magnetic order, and no other was tried at the face.", "The surface stress is rough: in our test on one face of a metal, it went from 0.8 to 1.9 N/m with the mesh and the thickness.", "The moments are sizes, for each element's outermost atoms, however deep those lie. Each is within a sphere whose radius is about 0.4 of its atom's shortest bond, so a change in that bond at the face changes the value by that alone.", "The cut breaks 22.2 Pr–Ge (3.14 to 3.24 Å) and 11.1 Ge–Ge (2.55 Å) bonds per nm², for the two new faces together.", "The slab is bare and stoichiometric. A learned potential (PET-OMat) chose its cut and starting positions, from which r²SCAN relaxed it. A reconstruction may have been missed, and no other thickness was tried.", "The remaining notes are on the crystal's structure and ground state.", "Pr is calculated as trivalent, with its 4f electrons held in the core, so their moment and levels are left out. Its PAW file is pslibrary's, regenerated with an added f projector that was set by agreement with VASP.", "r²SCAN can give a metal moments that are too large, or that the real one lacks, and can choose the wrong order."], "values": {"surface_energy_J_per_m2": 1.15, "work_function_eV": 4.15, "tensile_surface_stress_averaged_over_directions_N_per_m": 3.0, "outer_atoms_move_out_from_slab_middle_A": {"Ge": 0.04}, "moment_within_spheres_of_topmost_atoms_μB": {"V": 1.19}, "their_moment_within_spheres_in_the_crystal_μB": {"V": 1.56}}, "structure": {"cell": {"a": 6.236, "c": 5.776}, "sites": [["Pr", "2c", "1/3", "2/3", 0.25], ["V", "2a", 0, 0, 0], ["Ge", "6h", 0.803, 0.606, 0.25]], "relaxed_in": "r²SCAN", "starting_structure": "a calculated one from the Materials Project", "slab": {"atoms": 20, "thickness_A": 10.8, "surface_cell": {"a": 5.78, "b": 6.24, "gamma": 90.0}}}, "ground_state": {"method": "r²SCAN", "program": "our DFT code", "energy_above_hull_meV_per_atom": 0, "magnetic_order_without_4f_moments": "antiferromagnetic"}, "run_times": {"this_property": ["The learned potential PET-OMat, first guess at the structure, which DFT may not use (10 atoms): 15 s on 4 vCPUs (AMD EPYC).", "The learned potential PET-OMat, screening and relaxations of candidate slabs, 3 runs (at most 96 atoms): from 31 s (1 face) to 2.6 min (12 faces) on 16 vCPUs (AMD EPYC), summing to 4.2 min.", "Our DFT code, r²SCAN relaxation in a fixed cell, 5 runs (spin-polarised, cell with vacuum): from 80 s (20 atoms, 36 k-points, 5 steps) to 12 min (60 atoms, 15 k-points, 6 steps) on 16 vCPUs (Intel Xeon), summing to 28 min.", "Our DFT code, r²SCAN single point, 10 runs (spin-polarised): from 42 s (10 atoms, 972 k-points) to 15 min (60 atoms, 35 k-points, cell with vacuum) on 16 vCPUs (Intel Xeon), summing to 38 min.", "Together these used 19 vCPU-hours.", "These runs were for 5 cuts of its faces together."]}}